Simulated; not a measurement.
{"formula": "Cu2CdSnTe4", "space_group": "I-42m", "property": "core-level shift in X-ray photoemission", "of": {"line": "Sn 3d", "reference": "white tin, in space group 141"}, "method": {"name": "r²SCAN without spin–orbit coupling, with a core electron taken out of one atom in a supercell of 64 atoms, and the valence electrons relaxed (ΔSCF). Our own script subtracts the reference crystal's result", "program": "VASP 6.6.1, with our DFT code and pydefect 0.10.1 for a charged supercell's images", "known_error": "In our tests on 31 lines of mostly covalent crystals with a gap and no oxygen or halogen, it missed the measured shifts by 0.3 eV on average, usually too high, and by about 0.9 in diamond, AlN and ZnS, while in ionic oxides most shifts were about 1 eV too high."}, "notes": ["The hole leaves the supercell charged. The screening part includes a correction of +0.12 eV for its periodic images, with the electrons' permittivity of 13.9 to 15.6 that our DFT code gives in r²SCAN.", "Counted from the valence band's top, as the known error's measurements of such crystals are too, a shift tells as much of that top as of the atom's charge. Counted from the Fermi level, as most spectra are, the line would lie higher by up to that top's real distance from the conduction band. The top is r²SCAN's, whose error differs between kinds of state, so a small shift between two crystals with unlike tops may be the functional's.", "If the valence band's top is mainly of the p states of Te, spin–orbit coupling would raise it, and the shift with it, by tenths of an eV.", "A positive shift is a higher binding energy than the reference's. The initial-state part is from the level's depth in the ground state, and the screening part is positive where the hole is screened less well than in the reference. Satellites, vibrations and surfaces are left out.", "The level's depth is from the crystal's own cell, and the screening part from two runs of the supercell with the same settings, with the hole and without. There the hole's atom is a species of its own, and the others may have softer PAW files.", "The reference was calculated at its measured structure.", "The remaining notes are on the crystal's structure and ground state.", "r²SCAN+rVV10 puts Cu's and Ag's filled d levels too high, so such a compound's gap is typically 0.6 to 1.1 eV too narrow, and can close.", "With spin–orbit coupling a gap in r²SCAN+rVV10 is usually too narrow, so it needn't be nearer the real one than the gap without."], "caution": "Some of these results are doubtful; see the notes after them.", "values": {"binding_energy_from_the_valence_band_top_eV": 486.0, "binding_energy_shift_eV": 1.1, "initial_state_part_eV": 0.72, "screening_part_eV": 0.38, "counted_from": "the valence band's top", "reference_counted_from": "the Fermi level"}, "structure": {"cell": {"a": 6.218, "c": 12.299}, "sites": [["Cu", "4d", 0, 0.5, 0.25], ["Cd", "2a", 0, 0, 0], ["Sn", "2b", 0, 0, 0.5], ["Te", "8i", 0.2479, 0.2479, 0.358]], "relaxed_in": "r²SCAN+rVV10", "starting_structure": "a calculated one from the Materials Project"}, "ground_state": {"method": "r²SCAN+rVV10", "program": "our DFT code", "energy_above_hull_meV_per_atom": 12, "magnetic_order": "none"}, "notes_on_the_results": {"notes": ["In r²SCAN, whose gaps are usually too narrow, the hole pulls an empty level down to the valence band, and 0.1 electrons fall into it. That makes the energy less sure than usual. If a real hole does so too, its line has satellites, and this is the energy of its best screened part."]}, "run_times": {"this_property": ["Our DFT code, r²SCAN DFPT permittivity and Born charges with their ground state (8 atoms, 147 k-points, 9×9×9 k-mesh for the density and further k-points of its own for the field's response): 71 s on 16 vCPUs (AMD EPYC).", "pydefect, image-charge correction: 2 s on 4 vCPUs (AMD EPYC).", "Its runs, timed or not, include those on its reference."]}}